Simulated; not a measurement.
{"formula": "TlSbCl4", "space_group": "P2_1/c", "property": "Bader charges", "method": {"name": "r²SCAN+rVV10, with Bader's analysis of the density", "program": "our DFT code", "known_error": "In our tests on over 100 crystals, our DFT code's and VASP's mean charges of an element differed by 0.01 e in the median, and by about 0.3 e at most, in perchlorates, where our DFT code's match a calculation with all the electrons."}, "notes": ["Sites are numbered by element in the order of the structure's list, and are given only where an element's atoms differ by 0.05 e or more.", "A Bader charge is not an oxidation state: in a salt it's usually smaller, and in an alloy it also counts how the atoms share the space.", "Our own script averages the atoms' charges, and gives any maximum of the density on a bond between two like atoms of a non-metal or metalloid to those atoms.", "The values leave out spin–orbit coupling.", "The remaining notes are on the crystal's structure and ground state.", "Without spin–orbit coupling, the gap in r²SCAN+rVV10 of a halide of Tl or Pb is typically about 10% too narrow.", "With spin–orbit coupling a gap in r²SCAN+rVV10 is usually too narrow, so it needn't be nearer the real one than the gap without."], "caution": "The crystal's structure or ground state is in some doubt; see the notes after the results.", "values": {"mean_charges_e": {"Tl": 0.79, "Sb": 1.69, "Cl": -0.62}, "charges_of_unlike_sites_e": {"Cl1": -0.65, "Cl2": -0.6, "Cl3": -0.57, "Cl4": -0.66}, "mean_basin_volumes_Å3": {"Tl": 30.0, "Sb": 22.4, "Cl": 29.1}}, "structure": {"cell": {"a": 8.778, "b": 8.488, "c": 9.219, "beta": 100.53}, "sites": [["Tl", "4e", 0.1119, 0.2494, 0.5264], ["Sb", "4e", 0.3564, 0.6699, 0.2416], ["Cl", "4e", 0.0778, 0.5691, 0.2476], ["Cl", "4e", 0.2428, 0.5879, 0.6333], ["Cl", "4e", 0.3153, 0.5619, 0.9968], ["Cl", "4e", 0.3825, 0.2012, 0.8167]], "relaxed_in": "r²SCAN+rVV10", "starting_structure": "a calculated one from the Alexandria database"}, "ground_state": {"method": "r²SCAN+rVV10", "program": "our DFT code", "energy_above_hull_meV_per_atom": 6, "magnetic_order": "none"}, "notes_on_the_results": {"notes": ["The remaining notes are on the crystal's structure and ground state.", "The crystal's relaxation moved far from the starting structure."]}, "run_times": {"this_property": ["Our DFT code, r²SCAN+rVV10 single point with Bader charges (24 atoms, 60 k-points): 45 s on 16 vCPUs (Intel Xeon)."]}}